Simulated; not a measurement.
{"formula": "MgHfSe3", "space_group": "Cmc2_1", "property": "spin–orbit splittings at the band edges", "method": {"name": "r²SCAN with spin–orbit coupling", "program": "dft", "known_error": "In our tests on 11 semiconductors with no atom heavier than tellurium, r²SCAN's split-off energies were typically 5% under the measured ones (in Carrier and Wei, arXiv:cond-mat/0403409), while its gaps are usually too narrow, and its spin splittings have had only one test against measurement (Sakano et al., arXiv:1205.3005)."}, "notes": ["The bands, and so the gap, were made self-consistent with spin–orbit coupling, with no atom moved.", "Coordinates of k are in the reciprocal axes of the conventional cell.", "The remaining notes are on the crystal's structure and ground state.", "The gap in r²SCAN+rVV10 is typically 20 to 30% too narrow, by our tests."], "values": {"r²SCAN_gap_without_the_coupling_eV": 1.65, "r²SCAN_gap_with_the_coupling_eV": 1.59, "valence_top_at": "near k = (0.06, 0, 0.18)", "conduction_bottom_at": "near k = (0, 0.33, 0)", "valence_spin_splitting_meV": 10, "conduction_spin_splitting_meV": 10}, "structure": {"cell": {"a": 3.818, "b": 19.094, "c": 6.702}, "sites": [["Mg", "4a", 0, 0.154, 0], ["Hf", "4a", 0, 0.3443, 0.0348], ["Se", "4a", 0, 0.0911, 0.3485], ["Se", "4a", 0, 0.2498, 0.6746], ["Se", "4a", 0, 0.418, 0.3398]], "relaxed_in": "r²SCAN+rVV10", "starting_structure": "a calculated one from the Alexandria database"}, "ground_state": {"method": "r²SCAN+rVV10", "program": "dft", "energy_above_hull_meV_per_atom": 101, "magnetic_order": "none"}, "notes_on_the_results": {"notes": ["Without the coupling, neither edge is a threefold level that lies clear of the other bands, so no split-off energy is given.", "Spins at the valence edge: the band's two branches lie 10 meV apart. The edge lies 0.192 Å⁻¹ from Γ, where time reversal makes them meet, and 41 meV higher than the band there. That is more than the splitting, so the edge has been moved by something else, and no linear coefficient describes it. Close to Γ the band's branches part by 2αk, with α of 0.26 eV Å along [0 1 0], 0.20 along [1 0 0], and next to nothing at right angles to both, which doesn't count as the edge's.", "Spins at the conduction edge: the band's two branches lie 10 meV apart. The edge lies 0.110 Å⁻¹ from Γ, where time reversal makes them meet, and 8.5 meV lower than the band there. Near Γ they part by 2αk, with α of 0.29 eV Å along [1 0 0], 0.06 along [0 1 0], and next to nothing at right angles to both. But the edge lies in a direction in which they part far less, so it has been moved by something else, and no linear coefficient describes it."]}, "run_times": {"this_property": ["r²SCAN single point, 2 runs (10 atoms): 10 s (36 k-points) and 31 s (200 k-points) on 4 vCPUs (AMD EPYC).", "r²SCAN single point with band energies, 3 runs (10 atoms, 36 k-points): from 14 s (bands at 17 k-points) to 26 s (bands at 65 k-points) on 4 vCPUs (AMD EPYC), summing to 63 s.", "r²SCAN+SOC single point with band energies (10 atoms, 36 k-points, with a search for the band edges over many further k-points): 46 s on 16 vCPUs (AMD EPYC).", "Together these used 19 vCPU-minutes."]}}